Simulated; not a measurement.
{"formula": "Zn7P10", "space_group": "Fdd2", "property": "point defect", "of": {"defect": "Ge on P's site", "site": ["P", "16b", 0.0497, 0.3696, 0.5967]}, "method": {"name": "HSE06 supercell at one k-point, with the atoms held where r²SCAN left them after a search in PBEsol, and corrected for its size", "program": "VASP 6.6.1, with our DFT code for the band gap and the permittivities, and pydefect 0.10.1 for the correction"}, "notes": ["Charges from +1 to −1 were calculated, in a supercell of 102 atoms whose images lie 12.6 Å apart. There, at one mean-value k-point, away from Γ, VASP relaxed eleven defect structures with PBEsol, and then, with r²SCAN, the best at each charge that the defect held. A relaxation stops, often at its first step in the second functional, once it is predicted to gain under 4 meV more in the first or 8 meV in the second, and that gain is counted. One that runs out of steps may have up to 50 meV left. The size correction (after Kumagai and Oba) uses a static permittivity of 18 to 20 by axis. Of three sites it is on the one that is lowest at a charge of −1, by 0.15 and 0.54 eV in PBEsol. Its other charges were started only there, and on another site its levels may differ. Of the five sites that P has, only three were calculated.", "Only the nearest neighbours are listed, so longer bonds may be left out.", "The remaining notes are on the crystal's structure and ground state.", "The gap in r²SCAN is typically 20 to 30% too narrow, by our tests."], "caution": "Some of these results are doubtful; see the notes after them.", "values": {"host_band_gap_eV": 2.12, "stable_charges": [1, 0, -1], "transition_levels": [{"charges": "+1/0", "above_valence_band_eV": 0.52, "below_conduction_band_eV": 1.6}, {"charges": "0/-1", "above_valence_band_eV": 0.52, "below_conduction_band_eV": 1.59}]}, "structure": {"cell": {"a": 21.507, "b": 26.074, "c": 4.36}, "sites": [["Zn", "8a", 0, 0, 0], ["Zn", "16b", 0.0002, 0.2019, 0.4709], ["Zn", "16b", 0.1117, 0.2896, 0.6666], ["Zn", "16b", 0.1204, 0.4226, 0.2698], ["P", "16b", 0.036, 0.1376, 0.821], ["P", "16b", 0.0416, 0.0611, 0.6375], ["P", "16b", 0.0439, 0.4402, 0.8615], ["P", "16b", 0.0497, 0.3696, 0.5967], ["P", "16b", 0.0798, 0.2482, 0.2149]], "relaxed_in": "r²SCAN", "starting_structure": "a calculated one from the Materials Cloud three-dimensional crystals database, as copied in the data set Massive Atomic Diversity"}, "ground_state": {"method": "r²SCAN", "program": "our DFT code", "energy_above_hull_meV_per_atom": 71, "magnetic_order": "none"}, "notes_on_the_results": {"notes": ["VASP then ran HSE06 on four of the defect's structures and on the perfect cell, with the atoms held. Those are the states that were stable in r²SCAN or might become so, and the hybrid hasn't tested any other charge. The valence-band top is the perfect cell's highest level, moved by r²SCAN's step from its k-point to the true top, and the gap of 2.1 eV is HSE06's by our DFT code.", "As the Fermi level rises through the gap, the defect's charge goes from +1 to 0, then −1. (+1/0) lies 0.52 eV above the valence-band top and 1.60 eV below the conduction-band bottom. (0/−1) lies 0.52 eV above the valence-band top and 1.59 eV below the conduction-band bottom.", "Counting from the valence-band top, the study from r²SCAN's energies, in the same gap, has (+1/0) at 0.50 eV; (0/−1) at 0.59 eV.", "At a charge of −1, it has 2 P at 2.32 Å and 3 Zn at 2.47 to 2.65 Å, where P had 2 P at 2.18 to 2.21 Å and 3 Zn at 2.49 to 2.70 Å. At a charge of 0, with one unpaired electron and 35% of the atoms' spin on one Ge, it has 2 P at 2.33 Å and 3 Zn at 2.48 to 2.72 Å, where P had 2 P at 2.18 to 2.21 Å and 3 Zn at 2.49 to 2.70 Å. At a charge of +1, it has 2 P at 2.30 to 2.33 Å and 2 Zn at 2.53 to 2.58 Å, where P had 2 P at 2.18 to 2.21 Å and 3 Zn at 2.49 to 2.70 Å (of which 1 Zn is now 3.61 Å away), and lies 0.6 Å off the site.", "The charge 0 is stable by only 0.01 eV, which is within this method's error, so it may not be stable at all."], "on_the_method": {"known_error": "Only two deep acceptors' levels were checked, which were 0.06 and 0.13 eV deeper than measured."}}, "run_times": {"this_property": ["Our DFT code, r²SCAN single point (34 atoms, 24 k-points): 27 s on 4 vCPUs (AMD EPYC).", "Our DFT code, HSE06 single point with band energies (34 atoms, 24 k-points, bands at 4 k-points): 5.6 min on 32 vCPUs (AMD EPYC).", "Our DFT code, r²SCAN single point with band energies (34 atoms, 40 k-points, bands at 4 k-points): 17 s on 16 vCPUs (AMD EPYC).", "Our DFT code, r²SCAN DFPT Γ-point phonons, permittivity and Born charges with their ground state (34 atoms, 36 k-points, 243-point k-mesh for the density and further k-points of its own for the field's response): 6.6 min on 16 vCPUs (AMD EPYC).", "pydefect, finite-size charge corrections, 15 runs: 2 to 3 s each on 4 vCPUs (AMD EPYC), summing to 37 s.", "Its runs, timed or not, include those on the perfect crystal, and the semilocal search for the defect's structures."]}}